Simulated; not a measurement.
{"formula": "ZrNCl", "space_group": "R-3m", "property": "relaxed structure and formation energy", "method": {"name": "r²SCAN+rVV10", "program": "dft", "known_error": "On layered crystals in our tests, it missed measured formation enthalpies by 0.08 eV per atom and volumes by 1.9% on average. Its competing phases and elements may have used any of our builds. Put on one zero, their energies agreed within 0.13 meV per atom in nine of ten, but about one magnetic run in fifty ended in another state."}, "notes": ["The hull is built from a list of measured and predicted phases of these elements, in the same method. Most of those were relaxed by a learned potential and then loosely by DFT, which in a few left the potential's cell as it was.", "In our tests the cohesive energies of 22 transition metals missed by 0.4 eV per atom on average, and a compound carries its elements' errors in proportion.", "The gap in r²SCAN+rVV10 is typically 20 to 30% too narrow, by our tests."], "caution": "Some of these results are doubtful; see the notes after them.", "values": {"formation_energy_eV_per_atom": -2.19, "energy_above_hull_meV_per_atom": 0, "cohesive_energy_eV_per_atom": 6.22, "band_gap_eV": 2.04, "gap_is_direct": false, "least_direct_gap_eV": 2.44, "density_g_per_cm3": 4.5, "volume_Å3_per_atom": 17.3, "magnetic_order": "none", "dimensions_of_bonding": 2, "is_polar": false, "nearest_neighbours_Å": {"Zr–N": 2.13, "Zr–Cl": 2.75}, "neighbours": {"Zr": "4 N (3 at 2.13 and 1 at 2.17 Å) and 3 Cl at 2.75 Å", "N": "4 Zr (3 at 2.13 and 1 at 2.17 Å)", "Cl": "3 Zr at 2.75 Å"}, "shortest_distances_of_other_pairs_Å": {"Zr–Zr": 3.35}, "lowest_mixture_of_other_formulas": [{"formula": "Zr3N4", "space_group": "Pnma", "share_of_atoms": 0.583, "formation_energy_eV_per_atom": -1.877, "structure_is_from": "the Materials Project"}, {"formula": "ZrCl4", "space_group": "P2/c", "share_of_atoms": 0.417, "formation_energy_eV_per_atom": -2.161, "structure_is_from": "the Materials Project"}], "energy_above_that_mixture_meV_per_atom": -194}, "measured": ["Measured at an unlisted temperature: a = 3.604 Å and c = 27.672 Å (Physica C (Amsterdam) 319, 219, 1999; COD 1521250). The relaxed volume is 0.1% larger. In the measured cell, the relaxed fractional coordinates put every atom within 0.18 Å of its measured place.", "The measured least direct gap is 3.4 eV, at an unstated temperature, by optical absorption (quoted by arXiv:1602.05076, 2016).", "Measured: band gap 3.0 eV.", "Measured: band gap 2.5 eV.", "Measured: volume 17.29 Å³/atom (diffraction)."], "structure": {"cell": {"a": 3.605, "c": 27.67}, "sites": [["Zr", "6c", 0, 0, 0.1193], ["N", "6c", 0, 0, 0.1976], ["Cl", "6c", 0, 0, 0.3876]], "relaxed_in": "r²SCAN+rVV10", "before_relaxation": {"source": "a measured one from the Crystallography Open Database", "space_group": "R-3m", "cell": {"a": 3.604, "c": 27.672}, "sites": [["Zr", "6c", 0, 0, 0.1194], ["N", "6c", 0, 0, 0.2039], ["Cl", "6c", 0, 0, 0.3868]]}}, "notes_on_the_results": {"notes": ["DFT reaches this structure both by itself and after a learned potential has taken the relaxation's first steps. No distortion of lower symmetry was looked for, except any that an order of spins or orbitals brings, so the crystal may be unstable against one.", "Through its 4 N and 3 Cl, Zr shares edges with 9 Zr.", "The strongest bonds, judged by their lengths, form layers, and the shortest contact between those is Cl–Cl at 3.65 Å.", "The formation energy is relative to ω-Zr (lower in r²SCAN+rVV10 than its usual form), N₂ molecules and Cl₂ molecules.", "Learned potentials relaxed some other structures of this formula and put them higher, and DFT didn't calculate them, so one may still be lower.", "No moments survive from a start with parallel spins.", "The band gap is indirect, from Γ to a point near k = (0.33, 0.33, 0). The least direct gap lies at a point near k = (0.33, 0.33, 0). Here k is in the reciprocal axes of the conventional cell."]}, "run_times": {"relaxation_and_ground_state": ["r²SCAN+rVV10 single point, 2 runs (6 atoms, 100 k-points, spin-polarised): 6 s each on 4 vCPUs (Intel Xeon).", "r²SCAN+rVV10 relaxation, 3 runs (6 atoms): from 6 s (64 k-points, 4 steps) to 10 s (100 k-points, 8 steps) on 4 vCPUs (Intel Xeon), summing to 23 s.", "r²SCAN+rVV10 relaxation (6 atoms, 432 k-points, 2 steps): 5 s on 16 vCPUs (Intel Xeon).", "r²SCAN+rVV10 single point with band energies, 2 runs (6 atoms, 100 k-points): 6 s (bands at 12 k-points) and 10 s (bands at 89 k-points) on 4 vCPUs (Intel Xeon).", "Together these used 4.7 vCPU-minutes."]}}